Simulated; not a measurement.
{"formula": "Ir2ZnGe", "space_group": "P4/mmm", "property": "relaxed structure and formation energy", "method": {"name": "r²SCAN", "program": "our DFT code", "known_error": "On alloys and other crystals with few anions or none in our tests, it missed measured formation enthalpies by 0.05 eV per atom and volumes by 1.5% on average. Its competing phases and elements may have used any of our builds. Put on one zero, their energies agreed within 0.13 meV per atom in nine of ten, but about one magnetic run in fifty ended in another state."}, "notes": ["A learned potential took the relaxation's first steps, and DFT finished it. No distortion of lower symmetry was looked for, except any that an order of spins or orbitals brings, so the crystal may be unstable against one.", "The values with spin–orbit coupling rest on a further run, with no atom moved. All the others leave it out. In our tests on six compounds, our DFT code and VASP differed by 0.01 eV per atom on average in the coupling's effect on the formation energy.", "The hull is built from a list of measured and predicted phases of these elements, in the same method. Most of those were relaxed by a learned potential and then loosely by DFT, which in a few left the potential's cell as it was.", "In our tests the cohesive energies of 22 transition metals missed by 0.4 eV per atom on average, and a compound carries its elements' errors in proportion.", "The states at the Fermi level are averaged over about 0.1 eV.", "The formation energy is relative to fcc Ir, hcp Zn and diamond Ge."], "structure": {"cell": {"a": 3.021, "c": 6.068}, "sites": [["Ir", "2g", 0, 0, 0.2571], ["Zn", "1c", 0.5, 0.5, 0], ["Ge", "1d", 0.5, 0.5, 0.5]], "relaxed_in": "r²SCAN", "before_relaxation": {"source": "a calculated one from the Alexandria database", "space_group": "P4/mmm", "cell": {"a": 3.009, "c": 6.332}, "sites": [["Ir", "2g", 0, 0, 0.2585], ["Zn", "1c", 0.5, 0.5, 0], ["Ge", "1d", 0.5, 0.5, 0.5]]}}, "values": {"formation_energy_eV_per_atom": -0.179, "energy_above_hull_meV_per_atom": 114, "cohesive_energy_eV_per_atom": 5.08, "band_gap_eV": 0.0, "states_at_fermi_level_per_eV_per_atom": 0.33, "unenhanced_sommerfeld_coefficient_mJ_per_K2_per_mol_of_atoms": 0.77, "density_g_per_cm3": 15.66, "volume_Å3_per_atom": 13.85, "magnetic_order": "none", "formation_energy_with_spin_orbit_eV_per_atom": -0.156, "band_gap_with_spin_orbit_eV": 0.0, "states_at_fermi_level_with_spin_orbit_per_eV_per_atom": 0.3, "dimensions_of_bonding": 3, "is_polar": false, "nearest_neighbours_Å": {"Ir–Ge": 2.6, "Ir–Zn": 2.65}, "neighbours": {"Ir": "4 Ge at 2.60 Å, 4 Zn at 2.65 Å and 5 Ir (1 at 2.95 and 4 at 3.02 Å)", "Zn": "8 Ir at 2.65 Å, 4 Zn at 3.02 Å and 2 Ge at 3.03 Å", "Ge": "8 Ir at 2.60 Å, 4 Ge at 3.02 Å and 2 Zn at 3.03 Å"}, "lowest_mixture_of_other_formulas": [{"formula": "Ir3Zn2Ge", "space_group": "C2/m", "share_of_atoms": 0.75, "formation_energy_eV_per_atom": -0.279, "structure_is_from": "our own calculations"}, {"formula": "IrGe", "space_group": "Pnma", "share_of_atoms": 0.25, "formation_energy_eV_per_atom": -0.335, "structure_is_from": "the Materials Project"}], "energy_above_that_mixture_meV_per_atom": 114}, "notes_on_the_results": {"notes": ["Another structure of this formula, one built by analogy with a form of Rh₂ZnGe, in space group Fm-3m, lies 19 meV per atom below the crystal. That structure has a formation energy of −0.198 eV per atom and 13.8 Å³ per atom, and is listed with 4 atoms in its primitive cell. On its own mesh of k-points, that structure's gap is zero in r²SCAN.", "No lower state came from starting with parallel spins."]}, "run_times": {"relaxation_and_ground_state": ["The learned potential PET-MAD, first guess at the structure, which DFT may not use (4 atoms): 10 s on 4 vCPUs (Intel Xeon).", "Our DFT code, r²SCAN single point, 4 runs (4 atoms): from 6 s (192 k-points, spin-polarised) to 11 s (512 k-points, spin-polarised, light settings) on 4 vCPUs (Intel Xeon), summing to 31 s.", "Our DFT code, r²SCAN relaxation (4 atoms, 648 k-points, 6 steps): 17 s on 4 vCPUs (Intel Xeon).", "Our DFT code, r²SCAN relaxation (4 atoms, 3,872 k-points, 6 steps): 10 s on 16 vCPUs (AMD EPYC).", "Our DFT code, r²SCAN single point with band energies (4 atoms, 810 k-points, bands at 337 k-points): 17 s on 4 vCPUs (Intel Xeon).", "Our DFT code, r²SCAN single point with density of states (4 atoms, 2,744 k-points): 29 s on 4 vCPUs (Intel Xeon).", "Our DFT code, r²SCAN+SOC single point with density of states (4 atoms, 2,744 k-points): 16 s on 16 vCPUs (AMD EPYC).", "Together these used 14 vCPU-minutes."]}}